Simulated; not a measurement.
{"material": "amorphous SiO₂/largely crystalline HfO₂ with an oxide layer of Pr", "family": "dipole layers between amorphous silica and largely crystalline hafnia", "design": {"dopant": "Pr", "codopant": null, "share": 50}, "added_cations_1e14_per_cm2": {"Pr": 7.26}, "method": "Learned potentials made this structure. NEP89 quenched the two films, and PET-MAD relaxed them, and then, with every mass set to 25 u, melted the middle of the stack at 5000 K, held it at 3200 K for 4.5 ps, cooled it to 1400 K in 9 ps and then to 100 K, and relaxed it. r²SCAN in our DFT code at 500 eV (PAW, Γ point, dipole correction) then relaxed it for up to 12 steps, towards 0.12 eV/Å. Atoms tagged 0 stayed where the potentials put them, and those tagged 2 moved as one body. The undoped stacks' and crystalline oxides' values were calculated beforehand in our DFT code, with the same PAW files. A threshold shift is the vacuum step of a blank, which is the same stack with a layer of HfO₂, less this stack's. The learned potential is poor for open 4f shells, so it melted La in place of Pr, and only the DFT relaxation tells the two apart. There Pr is trivalent, with its 4f electrons held in the core, so their levels are left out of the gap.", "check_against_measurements": "This method missed its check: for six elements, differences between mean shifts were 0.32 V off, where 0.25 was allowed and predicting no change gives 0.44. That supports a large change's direction, and not its size. The other quantities are unchecked. No measured shift was compared for Pr.", "limits": "There is no silicon channel, gate metal or fixed charge, and the layer was put at the interface by hand. The potentials have no explicit long-range electrostatics. PET-MAD's energies favour large dipoles more than r²SCAN's do, so it probably exaggerates differences between layers. The slab's free faces can set its gap. The melt's height is fixed by an assumed volume for each oxide, which the added thickness mostly repeats.", "note": "This is one small glass. Its step scatters from glass to glass by 0.6 to 1.2 V, depending on the layer, so only the mean of many is a prediction. A state's shares are as our DFT code divides it among the atoms, and another division would give other shares.", "caution": "Some of these results are doubtful; see the notes after them.", "zero_of_the_shifts": "The blank only adds HfO₂ to HfO₂, which should shift nothing, yet its vacuum step lies 0.26 ± 0.05 V from that of the stack with no layer, for an unknown cause. So the zero of these shifts is unsure by about that much, and those from the blank were mostly more negative than the measured ones.", "threshold_shift_of_all_cells_V": {"mean": -0.682, "standard_error": 0.071, "cells": 128, "mean_from_the_stack_with_no_layer": -0.417}, "r2SCAN": {"vacuum_step_hafnia_less_silica_eV": 0.33, "slab_gap_eV": 3.564, "highest_filled_state_shares": {"O": 0.95, "Si": 0.0, "Hf": 0.05, "Pr": 0.0}, "lowest_empty_state_shares": {"O": 0.6, "Si": 0.15, "Hf": 0.01, "Pr": 0.25}, "threshold_shift_V": -2.007, "largest_force_left_eV_per_angstrom": 0.089, "dopants": {"Pr": {"effective_coordination_number": 4.87, "oxygen_bond_angstrom": 2.382, "share_of_its_oxygens_on_Si": 0.43, "share_of_its_oxygens_on_Hf": 0.63}}, "Si_O_Si_bridges": 42, "oxygens_on_one_Si": 12, "O_O_bonds": 0}, "structure_from_the_learned_potentials": {"cell_angstrom": [10.5, 10.5, 30.0], "elements": "O O O O Si O O Si Si Si O O Si O O O O Si Si O O O O O Si Si O Si O O O O O Si Si Si O Si Si Si Si O O O O O O Si O O O O O O O O O O Si Si Si O O Si O O Si O O O Si O O O Hf O O Hf O O O Hf O O Hf O Hf Hf O O O O Hf Hf Hf O O O Hf Hf O O O O O O O Hf Hf Hf Hf O O Hf Hf O O O O Hf O O Hf Hf O Hf O Hf O O O Hf O O O O O O Hf O O O O O Pr O O Pr O Pr O O Pr O O O Pr Pr O O O Pr Pr O", "tags": "01001011111001110110111010011010100000000111001001101010000100000110111021211212122221222112111221122222221111111222111112112112121212122222121111111111111111111111", "positions_angstrom": [[6.782, 2.084, 7.679], [8.606, 8.548, 10.906], [2.41, 1.189, 8.476], [6.141, 0.869, 5.439], [0.64, 8.398, 13.896], [6.708, 7.78, 6.707], [7.013, 6.435, 10.496], [10.365, 2.064, 11.18], [0.069, 5.079, 9.936], [5.514, 7.197, 14.301], [2.712, 5.581, 13.159], [4.824, 8.987, 5.56], [7.979, 6.825, 7.125], [2.614, 3.077, 13.871], [5.544, 6.517, 12.74], [1.418, 5.729, 10.618], [10.348, 5.186, 8.361], [2.363, 0.532, 9.951], [8.393, 7.23, 10.072], [9.706, 1.882, 8.081], [1.226, 1.26, 10.855], [9.236, 5.95, 14.621], [9.39, 5.988, 10.601], [5.014, 4.557, 7.876], [4.795, 2.135, 10.67], [10.426, 5.354, 6.745], [1.465, 5.712, 6.294], [1.478, 6.112, 12.184], [2.082, 9.461, 9.573], [2.702, 5.34, 8.571], [10.328, 3.547, 10.447], [10.083, 3.88, 6.189], [9.943, 2.302, 12.701], [9.359, 0.531, 8.916], [7.016, 2.098, 6.066], [4.957, 0.007, 6.167], [5.346, 5.989, 5.617], [6.513, 0.741, 8.536], [1.21, 9.049, 8.199], [5.143, 7.518, 6.227], [9.977, 2.309, 6.535], [5.546, 8.562, 11.084], [1.272, 9.847, 13.974], [0.528, 4.886, 12.827], [9.336, 6.486, 6.25], [7.905, 10.429, 8.554], [3.715, 0.916, 10.744], [2.366, 6.455, 7.444], [0.948, 1.643, 6.2], [4.752, 8.607, 14.676], [6.072, 1.267, 9.992], [7.331, 5.355, 7.315], [9.194, 7.712, 16.425], [8.602, 1.874, 5.726], [4.122, 3.424, 9.927], [1.222, 7.476, 7.989], [6.362, 3.542, 5.666], [3.753, 7.246, 7.09], [2.174, 0.802, 6.88], [5.604, 6.982, 11.132], [5.979, 4.816, 6.596], [10.334, 9.829, 8.475], [5.356, 10.391, 7.765], [4.13, 4.898, 9.192], [1.809, 9.721, 6.852], [1.045, 7.611, 12.484], [1.726, 4.404, 13.906], [3.577, 0.885, 6.06], [9.243, 1.054, 10.464], [4.541, 6.036, 10.284], [8.667, 7.45, 14.918], [8.545, 7.534, 8.445], [7.519, 5.489, 22.734], [8.928, 3.771, 19.927], [2.267, 6.608, 23.031], [2.438, 6.765, 20.854], [2.315, 1.746, 16.667], [9.269, 1.356, 23.032], [1.169, 7.395, 15.091], [7.517, 8.015, 22.542], [4.361, 9.98, 17.201], [4.017, 4.024, 24.131], [4.009, 2.768, 22.548], [5.767, 7.981, 24.494], [2.267, 1.359, 23.032], [0.349, 6.692, 18.414], [5.769, 6.607, 23.026], [4.016, 9.273, 24.129], [2.27, 5.174, 24.561], [9.104, 6.805, 20.842], [4.817, 6.044, 15.176], [0.514, 8.014, 22.545], [7.442, 7.953, 20.375], [5.565, 0.044, 15.401], [5.591, 5.466, 19.101], [5.77, 5.172, 24.555], [0.515, 2.765, 22.55], [1.448, 9.541, 17.123], [5.876, 0.156, 18.584], [5.768, 1.357, 23.031], [9.268, 2.729, 24.503], [2.265, 7.981, 24.5], [5.767, 10.421, 24.558], [2.268, 10.423, 24.559], [4.017, 0.242, 22.739], [7.517, 2.765, 22.547], [9.298, 4.808, 17.28], [2.383, 0.372, 18.231], [7.494, 2.5, 20.442], [0.368, 2.495, 20.327], [4.178, 2.691, 20.43], [2.872, 9.576, 19.696], [5.66, 9.17, 19.917], [0.517, 9.27, 24.13], [7.518, 9.269, 24.128], [9.268, 10.42, 24.559], [5.184, 2.039, 15.515], [2.302, 1.941, 20.825], [6.908, 10.356, 16.81], [0.176, 6.002, 16.393], [5.828, 4.341, 17.494], [7.518, 0.24, 22.741], [3.948, 8.157, 20.438], [9.338, 5.576, 19.228], [9.267, 7.978, 24.497], [2.108, 5.792, 19.152], [5.699, 6.793, 20.885], [7.519, 4.023, 24.127], [5.739, 1.392, 20.886], [9.266, 5.172, 24.557], [5.942, 3.936, 20.364], [0.518, 4.021, 24.134], [3.608, 4.309, 19.252], [5.766, 2.732, 24.499], [4.245, 1.598, 18.704], [0.518, 0.238, 22.74], [0.52, 5.487, 22.741], [2.266, 2.732, 24.504], [9.27, 6.606, 23.028], [4.009, 8.017, 22.545], [9.216, 1.464, 20.948], [4.017, 5.491, 22.74], [8.077, 9.439, 19.255], [7.414, 6.414, 18.93], [7.77, 3.016, 16.568], [6.681, 0.056, 13.822], [4.049, 6.922, 18.722], [3.673, 3.466, 16.912], [7.218, 1.731, 18.612], [0.849, 1.392, 14.897], [5.479, 2.607, 12.019], [0.945, 4.362, 15.3], [9.464, 9.991, 17.568], [0.811, 4.375, 19.658], [2.234, 5.708, 17.082], [7.263, 3.797, 14.331], [7.169, 10.101, 11.776], [8.684, 4.472, 12.874], [7.094, 7.529, 14.583], [9.454, 1.404, 16.149], [9.483, 8.49, 13.934], [5.024, 3.863, 13.82], [3.174, 7.924, 16.464], [0.592, 1.155, 18.864]]}, "structure_after_r2SCAN": {"cell_angstrom": [10.5, 10.5, 30.0], "elements": "O O O O Si O O Si Si Si O O Si O O O O Si Si O O O O O Si Si O Si O O O O O Si Si Si O Si Si Si Si O O O O O O Si O O O O O O O O O O Si Si Si O O Si O O Si O O O Si O O O Hf O O Hf O O O Hf O O Hf O Hf Hf O O O O Hf Hf Hf O O O Hf Hf O O O O O O O Hf Hf Hf Hf O O Hf Hf O O O O Hf O O Hf Hf O Hf O Hf O O O Hf O O O O O O Hf O O O O O Pr O O Pr O Pr O O Pr O O O Pr Pr O O O Pr Pr O", "tags": "01001011111001110110111010011010100000000111001001101010000100000110111021211212122221222112111221122222221111111222111112112112121212122222121111111111111111111111", "positions_angstrom": [[6.782, 2.084, 7.679], [8.591, 8.533, 10.904], [2.41, 1.189, 8.476], [6.141, 0.869, 5.439], [0.397, 8.235, 13.869], [6.708, 7.78, 6.707], [6.976, 6.445, 10.464], [10.326, 2.021, 11.159], [0.012, 5.022, 9.944], [5.275, 7.017, 14.202], [2.474, 5.444, 13.293], [4.824, 8.987, 5.56], [7.979, 6.825, 7.125], [2.457, 2.988, 14.16], [5.376, 6.437, 12.636], [1.376, 5.602, 10.644], [10.348, 5.186, 8.361], [2.365, 0.53, 9.953], [8.377, 7.212, 10.08], [9.706, 1.882, 8.081], [1.205, 1.256, 10.833], [8.915, 5.859, 14.434], [9.339, 5.943, 10.583], [5.014, 4.557, 7.876], [4.795, 2.154, 10.688], [10.426, 5.354, 6.745], [1.465, 5.712, 6.294], [1.316, 5.965, 12.226], [2.094, 9.463, 9.562], [2.702, 5.34, 8.571], [10.229, 3.478, 10.407], [10.083, 3.88, 6.189], [9.877, 2.181, 12.682], [9.359, 0.531, 8.916], [7.016, 2.098, 6.066], [4.957, 0.007, 6.167], [5.346, 5.989, 5.617], [6.513, 0.741, 8.536], [1.21, 9.049, 8.199], [5.143, 7.518, 6.227], [9.977, 2.309, 6.535], [5.52, 8.567, 11.044], [1.05, 9.67, 14.0], [0.368, 4.692, 12.75], [9.336, 6.486, 6.25], [7.905, 10.429, 8.554], [3.702, 0.942, 10.759], [2.366, 6.455, 7.444], [0.948, 1.643, 6.2], [4.374, 8.335, 14.566], [6.063, 1.257, 9.998], [7.331, 5.355, 7.315], [8.871, 7.492, 16.335], [8.602, 1.874, 5.726], [4.126, 3.423, 9.912], [1.222, 7.476, 7.989], [6.362, 3.542, 5.666], [3.753, 7.246, 7.09], [2.174, 0.802, 6.88], [5.562, 6.983, 11.086], [5.979, 4.816, 6.596], [10.334, 9.829, 8.475], [5.356, 10.391, 7.765], [4.13, 4.898, 9.192], [1.809, 9.721, 6.852], [0.827, 7.463, 12.455], [1.462, 4.232, 13.962], [3.577, 0.885, 6.06], [9.208, 1.014, 10.46], [4.515, 6.09, 10.192], [8.378, 7.346, 14.806], [8.545, 7.534, 8.445], [7.003, 4.977, 22.607], [8.355, 3.219, 19.449], [1.751, 6.096, 22.903], [1.946, 6.271, 20.71], [1.781, 1.263, 16.641], [8.753, 0.845, 22.905], [0.846, 7.139, 15.016], [7.001, 7.504, 22.415], [3.946, 9.561, 17.103], [3.501, 3.513, 24.003], [3.493, 2.256, 22.42], [5.252, 7.469, 24.366], [1.751, 0.848, 22.905], [-0.099, 6.261, 18.315], [5.253, 6.095, 22.898], [3.501, 8.762, 24.001], [1.754, 4.662, 24.433], [8.601, 6.254, 20.728], [4.699, 5.796, 15.061], [-0.002, 7.503, 22.417], [6.954, 7.46, 20.259], [5.227, -0.311, 15.319], [5.105, 5.013, 18.967], [5.255, 4.661, 24.427], [-0.0, 2.254, 22.422], [1.061, 8.984, 17.175], [5.416, -0.354, 18.509], [5.252, 0.846, 22.903], [8.752, 2.218, 24.375], [1.749, 7.47, 24.373], [5.252, 9.91, 24.43], [1.753, 9.912, 24.431], [3.501, -0.269, 22.611], [7.001, 2.253, 22.419], [8.844, 4.544, 17.068], [1.902, -0.097, 18.2], [6.984, 2.042, 20.308], [-0.128, 2.035, 20.203], [3.684, 2.222, 20.305], [2.494, 9.196, 19.703], [5.195, 8.631, 19.805], [0.001, 8.758, 24.002], [7.002, 8.758, 24.0], [8.752, 9.908, 24.432], [4.846, 1.688, 15.495], [1.794, 1.482, 20.664], [6.51, 9.864, 16.741], [-0.235, 5.734, 16.281], [5.367, 3.937, 17.336], [7.002, -0.272, 22.613], [3.464, 7.666, 20.339], [8.88, 5.113, 19.08], [8.751, 7.467, 24.369], [1.633, 5.328, 19.001], [5.192, 6.281, 20.762], [7.003, 3.512, 24.0], [5.244, 0.903, 20.748], [8.751, 4.661, 24.429], [5.441, 3.462, 20.216], [0.002, 3.51, 24.006], [3.106, 3.838, 19.123], [5.251, 2.221, 24.371], [3.77, 1.157, 18.584], [0.002, -0.273, 22.612], [0.004, 4.976, 22.613], [1.75, 2.22, 24.377], [8.754, 6.094, 22.9], [3.493, 7.506, 22.417], [8.714, 1.055, 20.83], [3.501, 4.979, 22.612], [7.594, 8.982, 19.213], [6.927, 5.954, 18.799], [7.43, 2.668, 16.671], [6.386, -0.153, 13.783], [3.556, 6.475, 18.576], [3.23, 2.934, 16.848], [6.716, 1.226, 18.506], [0.386, 1.196, 14.868], [5.473, 2.656, 12.022], [0.363, 4.041, 15.129], [9.016, 9.63, 17.548], [0.271, 3.945, 19.566], [1.801, 5.274, 16.905], [7.157, 3.444, 14.415], [7.105, 10.049, 11.758], [8.517, 4.236, 12.906], [6.811, 7.496, 14.507], [9.043, 1.032, 16.132], [9.241, 8.401, 13.884], [4.917, 3.602, 14.03], [2.835, 7.541, 16.369], [0.072, 0.645, 18.785]]}, "notes_on_the_results": {"known_limit": "Where our DFT code holds a lanthanide's 4f shell in the core, it uses pslibrary's PAW files with an added f projector. That projector was set by agreement with VASP, so a repeat in VASP isn't wholly independent. "}, "run_times": ["melt and quench of 2 cells with the learned potential PET-MAD, 64 runs (164 atoms): 1,977 to 4,476 s each on 4 vCPUs (AMD EPYC, Intel Xeon).", "r²SCAN relaxation in our DFT code, 128 runs (164 atoms): 141 to 1,120 s each on 16 vCPUs (AMD EPYC, Intel Xeon).", "HSE06 single point in our DFT code, 4 runs (164 atoms): 504 to 854 s each on 16 vCPUs (AMD EPYC, Intel Xeon)."]}